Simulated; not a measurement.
{"formula": "Y3Ru2Zn4", "space_group": "C2/m", "property": "plasma frequency and Fermi velocity", "method": {"name": "r²SCAN", "program": "The DFT code and BoltzTraP2 26.3.1", "known_error": "In our tests on 28 metals, its plasma frequencies missed the measured ones by 13% in the median and were mostly too high, most of all in the magnets Fe and FeSn, at 1.7 and 2.6 times the measured."}, "notes": ["BoltzTraP2 interpolated the bands from 852 irreducible k-points. The sums over the Fermi surface are at 300 K, without spin–orbit coupling. The plasma frequency is Drude's, unscreened. All electrons are taken to have one mean free path λ, which isn't calculated. Correlations that make electrons heavier are left out."], "values": {"plasma_frequency_eV": 3.03, "rms_fermi_velocity_1e5_m_per_s": 3.95, "resistivity_times_mean_free_path_1e-16_ohm_m2": 22.5, "lowest_plasma_frequency_eV": 2.72, "highest_plasma_frequency_eV": 3.47, "resistivity_times_mean_free_path_along_best_axis_1e-16_ohm_m2": 17.7, "resistivity_times_mean_free_path_along_worst_axis_1e-16_ohm_m2": 27.0}, "structure": {"cell": {"a": 9.747, "b": 4.55, "c": 8.352, "beta": 109.97}, "sites": [["Y", "2a", 0, 0, 0], ["Y", "4i", 0.3551, 0, 0.314], ["Ru", "4i", 0.3326, 0, 0.6554], ["Zn", "4i", 0.0821, 0, 0.4011], ["Zn", "4i", 0.2862, 0, 0.9319]], "relaxed_in": "r²SCAN", "starting_structure": "a calculated one from the Alexandria database"}, "ground_state": {"method": "r²SCAN", "program": "dft", "energy_above_hull_meV_per_atom": 80, "magnetic_order": "none"}, "notes_on_the_results": {"notes": ["The plasma frequency is 3.47 eV at 15° from [10−1], 2.86 along b and 2.72 at 6° from [101], with a root mean square of 3.03. On their own k-mesh, these sums have 0.44 states per eV and atom at the Fermi level.", "The resistivity times λ is 17.7 × 10⁻¹⁶ Ω m² at 20° from c, 25.1 along b and 27.0 at 20° from the normal to the bc plane, with a harmonic mean of 22.5."]}, "run_times": {"this_property": ["r²SCAN single point with band energies, 5 runs (9 atoms, 288 k-points): from 8 s (bands at 113 k-points) to 27 s (bands at 852 k-points) on 16 vCPUs, summing to 73 s.", "BoltzTraP2, band interpolation and Boltzmann transport, 3 runs (9 atoms, 5 bands): from 4 s (396 irreducible k-points) to 19 s (852 irreducible k-points) on 4 vCPUs (Intel Xeon), summing to 31 s.", "Together these used 22 vCPU-minutes."]}}